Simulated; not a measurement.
{"formula": "V4C2PS", "space_group": "P-6m2", "property": "plasma frequency and Fermi velocity", "method": {"name": "r²SCAN", "program": "The DFT code and BoltzTraP2 26.3.1", "known_error": "In our tests on 28 metals, its plasma frequencies missed the measured ones by 13% in the median and were mostly too high, most of all in the magnets Fe and FeSn, at 1.7 and 2.6 times the measured."}, "notes": ["BoltzTraP2 interpolated the bands from 455 irreducible k-points. The sums over the Fermi surface are at 300 K, without spin–orbit coupling. The plasma frequency is Drude's, unscreened. All electrons are taken to have one mean free path λ, which isn't calculated. Correlations that make electrons heavier are left out.", "These are the figures of the magnetic order that is given, and can change much with that order."], "caution": "The crystal's structure or ground state is in some doubt; see the notes after the results.", "values": {"plasma_frequency_eV": 3.99, "rms_fermi_velocity_1e5_m_per_s": 3.55, "resistivity_times_mean_free_path_1e-16_ohm_m2": 11.5, "lowest_plasma_frequency_eV": 3.87, "highest_plasma_frequency_eV": 4.05, "resistivity_times_mean_free_path_along_best_axis_1e-16_ohm_m2": 11.0, "resistivity_times_mean_free_path_along_worst_axis_1e-16_ohm_m2": 12.7, "spin_polarisation_of_current_percent": -1}, "structure": {"cell": {"a": 3.092, "c": 10.736}, "sites": [["V", "2g", 0, 0, 0.3449], ["V", "2h", "1/3", "2/3", 0.1525], ["C", "2i", "2/3", "1/3", 0.2507], ["P", "1a", 0, 0, 0], ["S", "1d", "1/3", "2/3", 0.5]], "relaxed_in": "r²SCAN", "starting_structure": "a calculated one from the Open Quantum Materials Database"}, "ground_state": {"method": "r²SCAN", "program": "dft", "energy_above_hull_meV_per_atom": 65, "magnetic_order": "ferromagnetic", "kind_of_order_is_decided_in_this_method": false}, "notes_on_the_results": {"notes": ["The plasma frequency is 4.05 eV in the ab plane and 3.87 along c, with a root mean square of 3.99.", "The resistivity times λ is 11.0 × 10⁻¹⁶ Ω m² in the ab plane and 12.7 along c, with a harmonic mean of 11.5.", "The mean plasma frequency is 2.81 eV for the majority spin and 2.83 eV for the minority spin, which add in squares. In these sums the two spins have 0.28 and 0.26 states per eV and atom, with root-mean-square velocities of 3.49 and 3.61 × 10⁵ m/s. With one relaxation time, the current's spin polarisation is 1%, in favour of the minority spin.", "The remaining notes are on the crystal's structure and ground state.", "DFT often gives a metal weak moments that the real one lacks, so this one's may not be real."]}, "run_times": {"this_property": ["r²SCAN single point with band energies, 5 runs (8 atoms, 1,280 k-points, spin-polarised): from 15 s (bands at 81 k-points) to 25 s (bands at 320 k-points) on 16 vCPUs (AMD EPYC), summing to 99 s.", "BoltzTraP2, band interpolation and Boltzmann transport, 3 runs (8 atoms, 14 bands): from 11 s (81 irreducible k-points) to 12 s (455 irreducible k-points) on 4 vCPUs (AMD EPYC), summing to 35 s.", "Together these used 29 vCPU-minutes."]}}